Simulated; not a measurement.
{"formula": "EuAlSn", "space_group": "P6_3/mmc", "property": "Mössbauer parameters", "of": {"nucleus": "119Sn"}, "method": {"name": "r²SCAN", "program": "dft", "known_error": "In our tests its isomer shifts missed 27 measured ones by 0.12 mm/s on average, and its splittings were typically a quarter off, and too large for tin(II)."}, "notes": ["The parameters are for atoms at rest. Velocities are for the γ ray of 23.87 keV. The splitting has the sign of eQVzz, for the excited level's tabulated quadrupole moment Q of −132 mb (Stone, IAEA, INDC(NDS)-0833, 2021).", "The hyperfine field rests on the calculated magnetic order, leaves out its orbital and dipolar parts, and isn't given as a value. At Sb in Pd₂MnSb it was 15% too large (Phys. Rev. C 13, OSTI 7362589).", "The isomer shift is against CaSnO₃ or SnO₂, from the density at the nucleus by a straight line that is fitted to the measured shifts of 27 sites. How well it ranks similar crystals hasn't been tested.", "Spin–orbit coupling is left out, which can move the gradients at and beside Eu and Sn. In our tests it moved some heavy elements' by next to nothing, and Bi's in Bi₂Se₃ by over half.", "The gradients are those of the magnetic state, whose order, uneven filling of the orbitals or slight distortion can give a site a gradient or an asymmetry that the structure's symmetry forbids.", "The remaining notes are on the crystal's structure and ground state.", "r²SCAN puts Eu's filled 4f levels too high, which narrows the gap of a compound of divalent Eu or closes it, and its volume can be 5% too small.", "r²SCAN can choose the wrong magnetic order in a metal."], "caution": "The crystal's structure or ground state is in some doubt; see the notes after the results.", "structure": {"cell": {"a": 4.58, "c": 17.695}, "sites": [["Eu", "2a", 0, 0, 0], ["Eu", "2b", 0, 0, 0.25], ["Al", "4f", "1/3", "2/3", 0.1595], ["Sn", "4f", "1/3", "2/3", 0.6165]], "relaxed_in": "r²SCAN", "starting_structure": "a guess, made by putting other elements into another crystal's structure, and relaxing or resizing it with learned potentials"}, "values": {"sites": {"Sn": {"isomer_shift_mm_per_s": 1.78, "quadrupole_splitting_mm_per_s": 0.66, "Vzz_1e21_V_per_m2": -7.97, "asymmetry": 0, "Vzz_axis": "along c", "contact_hyperfine_field_T": null}}}, "ground_state": {"method": "r²SCAN", "program": "dft", "energy_above_hull_meV_per_atom": 0, "magnetic_order": "ferromagnetic", "kind_of_order_is_decided_in_this_method": false}, "notes_on_the_results": {"notes": ["At Sn the calculation gives a contact hyperfine field of −17.6 T, counted as positive along the crystal's net spin moment.", "By Löwdin's projections, Sn's valence shell holds 1.21 s and 2.96 p electrons, of which the p orbital along the axis of Vzz holds 1.10 electrons, and the two across it 0.93 each on average. These counts move charge from anions to cations, so they compare only between sites with like neighbours, and to about 0.03 electron. In our tests an imbalance of under 0.2 electron followed the gradient poorly. In a few test crystals an s electron was worth about +3.6 mm/s of shift, and a p electron −0.4.", "The remaining notes are on the crystal's structure and ground state.", "Learned potentials relaxed some other structures of this formula and put them higher, and DFT didn't calculate them, so one may still be lower.", "The magnetic order is undecided, since the lowest states are too close to rank with confidence.", "Spin–orbit coupling takes the ground state's density of states at the Fermi level from 0.20 to 0.33 per eV per atom."]}, "run_times": {"this_property": ["r²SCAN single point with electric field gradients, 2 runs (12 atoms, spin-polarised): 17 s (363 k-points) and 29 s (784 k-points) on 16 vCPUs (AMD EPYC).", "r²SCAN single point (12 atoms, 432 k-points, spin-polarised): 18 s on 16 vCPUs (AMD EPYC).", "Together these used 17 vCPU-minutes."]}}